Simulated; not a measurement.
{"formula": "CaYZn2", "space_group": "P4/mmm", "property": "plasma frequency and Fermi velocity", "method": {"name": "r²SCAN", "program": "The DFT code and BoltzTraP2 26.3.1", "known_error": "In our tests on 28 metals, its plasma frequencies missed the measured ones by 13% in the median and were mostly too high, most of all in the magnets Fe and FeSn, at 1.7 and 2.6 times the measured."}, "notes": ["BoltzTraP2 interpolated the bands from 1300 irreducible k-points. The sums over the Fermi surface are at 300 K, without spin–orbit coupling. The plasma frequency is Drude's, unscreened. All electrons are taken to have one mean free path λ, which isn't calculated. Correlations that make electrons heavier are left out."], "values": {"plasma_frequency_eV": 4.02, "rms_fermi_velocity_1e5_m_per_s": 5.42, "resistivity_times_mean_free_path_1e-16_ohm_m2": 17.6, "lowest_plasma_frequency_eV": 3.33, "highest_plasma_frequency_eV": 5.11, "resistivity_times_mean_free_path_along_best_axis_1e-16_ohm_m2": 11.8, "resistivity_times_mean_free_path_along_worst_axis_1e-16_ohm_m2": 23.4}, "structure": {"cell": {"a": 5.106, "c": 3.565}, "sites": [["Ca", "1a", 0, 0, 0], ["Y", "1c", 0.5, 0.5, 0], ["Zn", "2e", 0, 0.5, 0.5]], "relaxed_in": "r²SCAN", "starting_structure": "a calculated one from the Alexandria database"}, "ground_state": {"method": "r²SCAN", "program": "dft", "energy_above_hull_meV_per_atom": 15, "magnetic_order": "none"}, "notes_on_the_results": {"notes": ["The plasma frequency is 3.33 eV in the ab plane and 5.11 along c, with a root mean square of 4.02. On their own k-mesh, these sums have 0.49 states per eV and atom at the Fermi level.", "The resistivity times λ is 23.4 × 10⁻¹⁶ Ω m² in the ab plane and 11.8 along c, with a harmonic mean of 17.6."]}, "run_times": {"this_property": ["r²SCAN single point with band energies, 6 runs (4 atoms, 448 k-points): from 8 s (bands at 210 k-points) to 11 s (bands at 320 k-points) on 4 vCPUs (AMD EPYC), summing to 58 s.", "r²SCAN single point with band energies (4 atoms, 448 k-points, bands at 1,300 k-points): 7 s on 16 vCPUs (AMD EPYC).", "BoltzTraP2, band interpolation and Boltzmann transport, 4 runs (4 atoms, 4 bands): from 7 s (90 irreducible k-points) to 15 s (1,300 irreducible k-points) on 4 vCPUs (Intel Xeon), summing to 37 s.", "Together these used 8.2 vCPU-minutes."]}}